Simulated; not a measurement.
{"subject": "Segregation of Mo in place of Rh to the coincidence interface of RhAl(110) with O-terminated α-quartz SiO2(0001)", "series": ["Guests in place of Rh at the coincidence interface of RhAl(110) with O-terminated α-quartz SiO2(0001), in which the guest changes", "Mo in place of Rh at the interfaces of RhAl (CsCl type), in which the other material or the faces that meet changes"], "method": "Plane-wave PAW r²SCAN, at a cutoff of 540 eV, with no spin–orbit coupling, zero-point energy or entropy. The periodic cell has 224 sites and one guest for every 1.25 nm² of the interface, 8.4 Å from its images. Its size is fixed, and its second interface, whose atoms are held, is 12.4 Å away across the RhAl. The learned potential PET-MAD proposed forms at the interface from 82 starts. r²SCAN relaxed 8 of those forms, mostly the likeliest to be lowest. The perfect crystal, in a cell of 128 sites, was searched likewise. Throughout, the perfect crystal included, the guest replaces one Rh atom. It may prefer another sort of site, which isn't compared here. A guest beside a vacancy wasn't tried, and a large one may lie lower there. Nor was it tried on the sites of the SiO2 or inside that, where it may lie lower. Relaxations ran to 0.015 eV/Å, looser than the program's default, on 3 k-points with a Gaussian smearing of 0.25 eV. Each energy is a single point on 21 k-points, at a smearing of 0.15 eV, with a search for lower electronic states, extrapolated to no smearing. In those the program solves a few k-points and interpolates to the rest, which isn't its default, and the search's trials take a coarser mesh. The other cells' meshes are about as dense. The other methods are such single points on r²SCAN's lowest structures, scaled to their own volume of RhAl: PBEsol (510 eV, lengths × 0.9977) and RPBE (510 eV, lengths × 1.0142). Neighbours are an element's atoms up to 1.25 times as far as its nearest. A segregation energy is a form's energy less that of the guest's lowest form in the perfect crystal, so a negative one means that the interface binds it. Whether the guest would dissolve or precipitate isn't tested.", "known_errors": "In our tests on 6 cases at interfaces, twice the area moved the lowest segregation energy by 0.04 eV on average (8% of the mean size, and at most 0.11 eV), and the change in the work of separation by 0.07 eV on average (8% of the mean size, and at most 0.18 eV). Harder searches on other potentials found a form over 0.05 eV lower, in the bulk or at the interface, in none of 20 random cases, and on the faces in 4 of 20. None of those tests had a compound wire or SiO2. ", "lab_check": "Too few measurements could be compared to pass or fail our segregation energies at interfaces. Against the only one, a loosely measured enthalpy at Al's interface with Al₂O₃, r²SCAN bound the guest too weakly, by 57% of the measured size.", "clean_interface": {"method": "r²SCAN", "surface_cells_of_wire_and_partner": [10, 6], "angle_between_their_shortest_lattice_vectors_deg": 0.0, "wire_strain_percent": 0, "partner_principal_strains_percent": [0.9, -1.1], "wire_thickness_A": 12.4, "partner_thickness_A": 11.0, "wire_atoms_in_a_full_layer": 20, "wire_atoms_added_at_the_interface": 2, "wires_outer_layers": [{"atoms": 2, "spacing_from_the_partners_first_layer_A": 0.04}, {"atoms": 20, "spacing_from_the_partners_first_layer_A": 2.06}], "pairs_across_the_interface": {"Al-O": {"shortest_A": 1.72, "within_2.24_A": {"pairs_per_nm2": 12.8, "mean_A": 1.83}}, "Al-Si": {"shortest_A": 2.69, "within_2.78_A": {"pairs_per_nm2": 0.8, "mean_A": 2.69}}, "Rh-O": {"shortest_A": 2.26, "within_2.5_A": {"pairs_per_nm2": 2.4, "mean_A": 2.31}}, "Rh-Si": {"shortest_A": 3.27}}, "work_of_separation_J_m2": 5.13, "parted_face": "The faces keep the interface's own arrangement or number of atoms, so they aren't both perfect.", "work_of_adhesion_against_a_perfect_face_J_m2": 4.9, "work_of_parting_one_layer_within_the_wire_J_m2": 3.95, "bonds_that_the_partners_bare_face_formed_A": {"O-O": [1.37, 1.61, 1.61, 1.61, 1.62]}, "partner": "Every layer of it has distorted, by 0.22 to 1.19 Å.", "found_by": "learned potentials' searches over translations and the number of the wire's formula units, with the lowest forms relaxed in r²SCAN. The orientation and termination were chosen, and the interface was kept sharp.", "antisites": "The clean interface already has Rh on a site of the crystal's Al (1.0 Å from the plane). Sites here are named by their atoms in the clean cell. So a guest or vacancy in such an atom's place is really on the other sublattice, and its binding includes that antisite's removal, while the other element in its place restores the crystal's order."}, "in_the_perfect_crystal": [{"form": "in place of Rh", "r²SCAN": {"site_without_the_guest": {"neighbours": "8 Al at a mean 2.58 Å and 6 Rh at a mean 2.98 Å", "Voronoi_volume_A3": 13.2}, "guest_to_neighbours_A": {"Al": [2.57, 2.57, 2.57, 2.57, 2.57, 2.57, 2.57, 2.57], "Rh": [3.04, 3.04, 3.04, 3.04, 3.04, 3.04]}, "guest_Voronoi_volume_A3": 13.2, "largest_move_of_the_host_A": 0.06, "guest_Bader_charge_e": -2.21, "guest_Hirshfeld_moment_muB": 0.0}, "PBEsol": {"guest_Hirshfeld_moment_muB": 0.0}, "RPBE": {"guest_Hirshfeld_moment_muB": 0.0}}], "at_the_interface": [{"form": "in place of Rh, 1.0 Å from the plane (the roomiest site)", "such_places_per_nm2": 0.8, "r²SCAN": {"site_without_the_guest": {"neighbours": "6 Rh at a mean 2.67 Å, 5 Al at a mean 2.96 Å and 4 O at a mean 3.39 Å", "Voronoi_volume_A3": 17.1}, "guest_to_neighbours_A": {"Rh": [2.54, 2.54, 2.6, 2.61, 2.65, 2.67], "O": [2.59], "Al": [2.91, 3.05, 3.07, 3.08, 3.09]}, "guest_Voronoi_volume_A3": 15.8, "largest_move_of_the_host_A": 0.62, "guest_Bader_charge_e": 0.91, "guest_Hirshfeld_moment_muB": 0.53, "segregation_energy_eV": -1.93}, "PBEsol": {"guest_Hirshfeld_moment_muB": 0.0}, "RPBE": {"guest_Hirshfeld_moment_muB": 0.0}}, {"form": "in place of Rh, 0.8 Å from the plane", "such_places_per_nm2": 0.8, "r²SCAN": {"site_without_the_guest": {"neighbours": "5 Al at a mean 2.53 Å, 5 Rh at a mean 2.85 Å and 3 O at a mean 3.26 Å", "Voronoi_volume_A3": 15.7}, "guest_off_that_site_A": 0.65, "guest_to_neighbours_A": {"O": [2.28, 2.64], "Rh": [2.32], "Al": [2.63, 2.78, 2.82, 2.88, 2.92]}, "guest_Voronoi_volume_A3": 15.9, "largest_move_of_the_host_A": 0.34, "guest_Bader_charge_e": 0.28, "guest_Hirshfeld_moment_muB": 0.0, "segregation_energy_eV": -0.62}}, {"form": "in place of Rh, 1.2 Å from the plane", "such_places_per_nm2": 0.8, "r²SCAN": {"site_without_the_guest": {"neighbours": "6 Al at a mean 2.60 Å, 2 O at a mean 2.95 Å and 5 Rh at a mean 2.90 Å", "Voronoi_volume_A3": 14.3}, "guest_to_neighbours_A": {"O": [2.24], "Rh": [2.4, 2.86, 2.9], "Al": [2.71, 2.72, 2.76, 2.78, 2.78, 2.79]}, "guest_Voronoi_volume_A3": 14.5, "largest_move_of_the_host_A": 0.27, "guest_Bader_charge_e": 0.11, "guest_Hirshfeld_moment_muB": 1.21, "segregation_energy_eV": -0.25}}, {"form": "in place of Rh, 1.2 Å from the plane", "such_places_per_nm2": 0.8, "r²SCAN": {"site_without_the_guest": {"neighbours": "1 O at a mean 2.26 Å, 6 Al at a mean 2.56 Å and 4 Rh at a mean 2.99 Å", "Voronoi_volume_A3": 13.5}, "guest_off_that_site_A": 0.44, "guest_to_neighbours_A": {"O": [1.92], "Al": [2.63, 2.67, 2.68, 2.7, 2.89, 2.91]}, "guest_Voronoi_volume_A3": 14.9, "largest_move_of_the_host_A": 0.2, "guest_Bader_charge_e": -0.37, "guest_Hirshfeld_moment_muB": 0.0, "segregation_energy_eV": -0.24}}, {"form": "in place of Rh, 3.3 Å from the plane", "such_places_per_nm2": 0.8, "r²SCAN": {"site_without_the_guest": {"neighbours": "7 Al at a mean 2.58 Å and 7 Rh at a mean 2.93 Å", "Voronoi_volume_A3": 13.3}, "guest_to_neighbours_A": {"Rh": [2.41, 2.84, 2.88, 2.97], "Al": [2.61, 2.64, 2.66, 2.66, 2.66, 2.68, 2.74]}, "guest_Voronoi_volume_A3": 13.8, "largest_move_of_the_host_A": 0.17, "guest_Bader_charge_e": -0.72, "guest_Hirshfeld_moment_muB": 0.32, "segregation_energy_eV": -0.09}}, {"form": "in place of Rh, 3.3 Å from the plane", "such_places_per_nm2": 0.8, "r²SCAN": {"site_without_the_guest": {"neighbours": "7 Al at a mean 2.57 Å and 7 Rh at a mean 2.94 Å", "Voronoi_volume_A3": 13.4}, "guest_to_neighbours_A": {"Rh": [2.5, 2.75, 2.86, 2.94, 3.04, 3.1], "Al": [2.62, 2.64, 2.65, 2.67, 2.72, 2.74, 2.76]}, "guest_Voronoi_volume_A3": 14.0, "largest_move_of_the_host_A": 0.22, "guest_Bader_charge_e": -0.46, "guest_Hirshfeld_moment_muB": 0.79, "segregation_energy_eV": 0.0}}, {"form": "in place of Rh, 3.3 Å from the plane (the tightest site)", "such_places_per_nm2": 0.8, "r²SCAN": {"site_without_the_guest": {"neighbours": "8 Al at a mean 2.60 Å and 6 Rh at a mean 2.94 Å", "Voronoi_volume_A3": 13.3}, "guest_to_neighbours_A": {"Al": [2.66, 2.66, 2.66, 2.67, 2.67, 2.69, 2.7, 2.73], "Rh": [2.68, 2.73, 2.97, 2.99, 3.09, 3.1]}, "guest_Voronoi_volume_A3": 14.1, "largest_move_of_the_host_A": 0.16, "guest_Bader_charge_e": -0.52, "guest_Hirshfeld_moment_muB": 1.48, "segregation_energy_eV": 0.41}}], "lowest_form": {"segregation_energy_eV": {"r²SCAN": -1.93, "PBEsol": -1.95, "RPBE": -1.62}, "agreement": "The methods agree on the sign. In r²SCAN, PBEsol and RPBE the interface binds the guest. They span 0.33 eV, or 17% of the largest."}, "cohesion": {"method": "The cell is parted between its two materials by 13 Å of vacuum, with a dipole correction, and relaxed. The change in the work of separation is the guest's energy on the faces less that in its lowest form at the interface (Rice and Wang's measure), so a positive one strengthens it and a negative one embrittles it. This is ideal brittle parting, with no plasticity, and it matters only as far as the guest gathers there. r²SCAN relaxed 1 of the potential's forms on the faces. The two materials stay joined at the cell's second interface.", "lab_check": "This sort missed its lab check, of the sign of a guest's effect on adhesion. With the guest in the lowest form that counted on either face, r²SCAN (in some cases r²SCAN+rVV10) had the right sign in 12 of 13 cases where it lowers a measured adhesion, and in 6 of 11 where it raises one (3 of 11 before we found values on oxides' faces unsound, and stopped counting them). With the guest kept on the wire's face those were 9 of 13 and 9 of 11. Most of the measurements are loose, and a bare face can be far more reactive than a real one.", "doubts": ["The bare oxygen-rich face is far more reactive than a real one, and the lowest way of pairing its oxygens wasn't searched for.", "Some of these results are doubtful; see the notes after them."], "with_the_guest_on_the_face_of_the_wire": {"form": "in place of Rh, 1.6 Å beneath the outermost plane of the face of RhAl, though open to the vacuum", "r²SCAN": {"site_without_the_guest": {"neighbours": "3 Al at a mean 2.69 Å and 6 Rh at a mean 2.73 Å"}, "guest_to_neighbours_A": {"Rh": [2.56, 2.63, 2.65, 2.69, 2.71, 2.76], "Al": [2.67, 2.93, 3.03, 3.08, 3.12]}, "largest_move_of_the_host_A": 0.28, "guest_Bader_charge_e": 0.59, "guest_Hirshfeld_moment_muB": 1.42, "change_in_work_function_eV": -0.01, "segregation_energy_eV": -1.29}, "PBEsol": {"guest_Hirshfeld_moment_muB": 0.21}, "RPBE": {"guest_Hirshfeld_moment_muB": 1.1}, "change_in_work_of_separation_eV_per_guest": {"r²SCAN": 0.64, "PBEsol": 0.8, "RPBE": 0.65}, "at_this_coverage": {"r²SCAN": {"J_m2": 0.08, "percent_of_the_clean_work": 1.6}}, "agreement": "The methods agree on the sign. In r²SCAN, PBEsol and RPBE it raises the work of this parting, which may not be the easiest. They span 0.16 eV, or 20% of the largest."}, "with_the_guest_on_the_face_of_the_other_material": "No value is given. That parting may be the easier one.", "notes_on_the_results": {"doubts": ["In r²SCAN, PBEsol and RPBE, on the faces, the cell without the guest is magnetic, and the guest can change its moments.", "The clean RhAl parts more easily within itself, so this isn't where the joint would break, and its own atoms may also gain by staying on the other face.", "So its faces are metastable, and the value of a guest that disturbs them is unsure by up to about 2.0 eV."]}}, "structure": {"about": "The lowest form at the interface, relaxed in r²SCAN, in Å, from the guest outwards. The interface is normal to z.", "cell": [[0.0, 8.425, 0.0], [-14.893, 0.0, 0.0], [0.569, 0.2, 23.412]], "atoms": "Mo 0.00 0.00 0.00; Rh -1.46 2.06 -0.22; Rh 1.48 2.05 -0.19; O 0.83 -1.25 2.11; Rh -1.42 -2.16 -0.23; Rh -1.43 -0.04 -2.18; Rh 1.55 -0.03 -2.15; Rh 1.51 -2.20 -0.14; Al -2.90 -0.05 0.14; Al 0.06 2.10 -2.21; Al 0.07 -2.14 -2.20; Al 3.08 -0.04 0.15; Al -0.59 -2.28 1.99; O -2.78 0.14 1.99; O 2.93 0.24 1.88; Si 2.15 -0.66 2.93; O -1.23 2.12 3.02; Al -2.65 1.99 2.06; Al -0.01 4.11 0.23; Al -2.96 2.10 -2.18; Al 0.04 -0.02 -4.25; Al -3.00 -2.13 -2.16; Al 3.03 -2.12 -2.14; Al 3.02 2.10 -2.18; O -1.73 -1.90 3.43; O 1.54 0.12 4.21; Si -3.24 -1.09 2.96; O -0.04 -4.00 2.18; Si -0.30 3.34 3.40; Rh -4.41 2.03 -0.20; Rh -4.38 -2.10 -0.05; Rh 4.47 2.02 -0.22; Rh -4.42 -0.02 -2.17; O 1.09 2.74 3.95; Rh 1.54 -4.22 -2.14; Rh -1.46 -4.23 -2.20; Rh -1.46 2.08 -4.28; Rh 4.50 -2.14 -0.21; Rh -1.47 -2.11 -4.28; Rh 1.53 2.09 -4.27; Rh 1.53 -2.12 -4.27; Rh 4.51 0.01 -2.18; O 3.53 3.21 1.56; O 3.14 -1.81 3.48; Al -2.92 -4.19 0.28; O -4.18 -2.09 2.22; Al -2.97 -0.01 -4.26; Al 3.04 4.21 0.15; Al 3.03 -0.01 -4.25; Si 1.11 1.47 4.96; O -3.26 3.82 2.10; O -3.66 -0.34 4.34; O -4.13 2.06 3.39; O -0.35 1.27 5.61; Si -1.50 -2.71 4.92; Al -5.87 0.00 0.32; Al 0.03 -4.23 -4.23; Al 5.99 0.05 0.08; O -0.34 -2.00 5.78; O -1.00 4.24 4.55; Si -4.07 1.16 4.79; Si 4.69 3.50 2.69; Rh -4.43 -4.20 -2.13; Si 3.47 -2.88 4.65; Rh -4.44 2.11 -4.27; Rh -4.44 -2.11 -4.27; Rh -1.46 0.00 -6.35; Rh 1.52 -0.02 -6.34; Rh 4.51 -4.23 -2.15; Si -4.74 3.54 2.81; Rh 4.50 -2.11 -4.27; Rh 4.51 2.10 -4.27; O -6.27 0.18 2.04; Al -5.90 -2.09 -2.09; O 2.09 -3.05 5.48; O 6.37 -0.96 1.52; Al -5.93 2.10 -2.17; Al -2.95 -4.22 -4.23; Al 3.02 -4.22 -4.21; Al 5.99 -2.10 -2.17; O -2.95 1.80 5.75; O 5.43 2.19 3.28; Al 6.01 2.11 -2.14; Al 0.02 -2.13 -6.38; O 2.16 1.79 6.12; Al 0.03 2.09 -6.42; O -5.76 3.38 1.59; O -2.92 -2.74 5.59; Si -1.57 1.64 6.60; O 3.95 4.18 3.96; Si 1.03 -2.49 6.54; O 4.56 0.92 5.38; Al -5.94 -4.13 0.06; Al -5.92 0.00 -4.22; O 5.79 -4.04 1.92; Al 6.01 0.00 -4.22; Al -2.95 -2.11 -6.40; Al -2.95 2.09 -6.41; Al 3.01 2.09 -6.38; Al 6.05 4.20 0.19; Al 3.01 -2.13 -6.39; Si 5.89 1.29 4.54; O 1.59 -1.20 7.34; Rh -7.38 2.08 -0.21; Si 3.67 1.50 6.59; Rh -7.40 0.00 -2.16; O 4.63 -2.43 5.68; O 6.65 0.00 3.96; Rh -4.44 -0.01 -6.36; Rh 1.51 -4.23 -6.32; Rh -7.45 -2.16 -0.20; Rh 4.50 -0.01 -6.32; Rh -1.46 -4.24 -6.35; O -5.52 1.16 5.42; O -1.70 0.45 7.67; O -6.84 -2.07 3.32; Si 7.44 -0.69 2.72; O -5.47 4.24 4.07; O -1.25 3.02 7.38; Si -4.18 -2.36 6.56; O -5.50 -2.16 5.67; O -3.88 -0.96 7.30; Al -5.92 -4.21 -4.21; Si -6.42 -2.94 4.58; O 0.73 -3.69 7.56; Al 6.00 -4.22 -4.22; Al 0.02 -0.04 -8.46; O 3.63 0.42 7.79; Rh -7.40 -4.19 -2.16; Rh -7.40 -2.10 -4.26; Rh -7.41 2.11 -4.26; Rh 1.50 -2.16 -8.41; Rh -4.44 -4.21 -6.34; O 4.23 2.89 7.17; Rh -1.48 -2.11 -8.44; Rh 4.50 -4.22 -6.32; Si -2.76 -0.53 8.39; Rh 1.51 2.09 -8.47; Rh -1.46 2.07 -8.49; Si 2.59 -0.60 8.46; Al 2.99 -0.02 -8.43; Al -5.92 2.10 -6.38; Al -5.94 -2.11 -6.38; Al 5.98 2.10 -6.38; Al 6.00 -2.12 -6.36; Al -2.95 -0.01 -8.52; O 6.90 2.02 5.58; Si -0.15 3.65 8.38; Si 6.05 -2.71 6.40; O -2.00 -1.87 8.85; O 0.83 2.49 8.94; Si -6.65 1.74 6.43; O -4.29 -3.57 7.61; Al 0.01 -4.23 -8.48; O 7.11 -3.36 5.36; O 6.54 -1.29 6.97; Rh -7.42 0.01 -6.33; Rh 4.49 2.07 -8.42; O 1.74 0.15 9.61; Rh -4.45 -2.10 -8.44; Rh -4.45 2.10 -8.45; Rh 4.52 -2.14 -8.42; O -6.14 3.13 7.06; Al 3.00 -4.25 -8.41; Al -2.95 -4.23 -8.45; O 3.48 -1.76 9.11; O -4.26 2.49 8.81; O -3.41 0.19 9.65; O -6.83 0.68 7.63; Al 5.97 -0.03 -8.43; Si 1.11 1.51 10.18; Al -5.97 -0.02 -8.47; O 5.91 -3.68 7.70; Si -5.19 3.68 8.25; Si 5.06 3.56 8.38; O -0.83 -4.04 9.63; Rh 1.50 -0.21 -10.39; Si -1.32 -2.59 10.12; Rh -1.37 -0.15 -10.48; Rh -7.41 -4.22 -6.33; O -0.14 -1.68 10.71; Al 0.05 2.12 -10.74; Si -3.83 1.68 10.15; Si 7.31 -0.61 8.22; Al 3.04 -2.13 -10.48; O 4.04 4.15 9.51; O -6.55 -1.65 8.87; Al 5.97 -4.22 -8.44; O 5.99 2.46 9.10; Al -5.95 -4.22 -8.48; Al -3.00 -2.03 -10.58; Si 3.57 -2.91 10.22; O 6.29 -0.13 9.39; Rh 4.47 -0.11 -10.38; O -0.13 1.39 11.23; Al -2.88 2.04 -10.77; Rh -1.48 -4.28 -10.41; Rh -4.53 -0.05 -10.42; Rh 1.56 -4.30 -10.40; Rh -7.42 -2.12 -8.42; Rh -7.41 2.10 -8.45; O -2.64 2.42 10.93; O 2.17 -3.04 11.02; Al 0.38 -2.25 -11.41; O 2.13 2.19 11.32; Al 3.12 1.94 -11.19; Si 5.99 1.24 10.18; O -2.33 -2.84 11.38; O 4.58 1.16 10.99; Rh 4.40 3.98 -10.39; O -6.07 4.26 9.45; Rh -4.45 4.12 -10.38; Si -6.34 -2.70 10.10; Al 6.01 2.11 -10.58; Al -5.93 -2.13 -10.66; O -5.14 -2.23 11.05; O -5.03 1.48 11.23; Al -6.01 2.15 -10.70; O 4.62 -2.49 11.44; Al 5.77 -2.22 -11.12; Rh -7.56 -0.19 -10.41; O 7.12 1.54 11.32; O 7.22 -2.86 11.02; Rh -7.51 -4.26 -10.41"}, "run_times": ["relaxations with the learned potential PET-MAD, which propose the guest's sites, 3 runs (128 to 224 atoms): 59 to 1,219 s each on 16 vCPUs (AMD EPYC, Intel Xeon).", "r²SCAN relaxation, 2 runs (128 atoms): 97 to 124 s each on 8 vCPUs (AMD EPYC).", "r²SCAN single point, with a search for lower electronic states, in the DFT code, 4 runs (128 to 224 atoms): 39 to 127 s each on one H200.", "r²SCAN single point, with a search for lower electronic states, in the DFT code (128 atoms): 193 s on 16 vCPUs (AMD EPYC).", "PBEsol stresses of the perfect crystal, for its lattice, in the DFT code (2 atoms): 10 s on 16 vCPUs (AMD EPYC).", "PBEsol single point, with a search for lower electronic states, in the DFT code, 3 runs (128 to 224 atoms): 31 to 130 s each on one H100.", "PBEsol single point, with a search for lower electronic states, in the DFT code, 3 runs (128 to 224 atoms): 21 to 78 s each on one H200.", "RPBE stresses of the perfect crystal, for its lattice, in the DFT code (2 atoms): 8 s on 16 vCPUs (AMD EPYC).", "RPBE single point, with a search for lower electronic states, in the DFT code, 3 runs (128 to 224 atoms): 25 to 131 s each on one H100.", "RPBE single point, with a search for lower electronic states, in the DFT code, 3 runs (128 to 224 atoms): 27 to 73 s each on one H200.", "r²SCAN relaxation, 2 runs (224 atoms): 18 to 46 s each on one H200.", "r²SCAN relaxation, 10 runs (224 atoms): 232 to 998 s each on 16 vCPUs (AMD EPYC, AMD EPYC 9755, Intel Xeon).", "r²SCAN relaxation, 6 runs (224 atoms): 16 to 58 s each on one H100.", "r²SCAN single point, with a search for lower electronic states, in the DFT code, 11 runs (224 atoms): 56 to 225 s each on one H100."]}